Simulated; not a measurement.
{"formula": "SrHfO3", "space_group": "Pm-3m", "property": "Bader charges", "method": {"name": "r²SCAN, with Bader's analysis of the density", "program": "our DFT code", "known_error": "In our tests on over 100 crystals, our DFT code's and VASP's mean charges of an element differed by 0.01 e in the median, and by about 0.3 e at most, in perchlorates, where our DFT code's match a calculation with all the electrons."}, "notes": ["A Bader charge is not an oxidation state: in a salt it's usually smaller, and in an alloy it also counts how the atoms share the space.", "Our own script averages the atoms' charges, and gives any maximum of the density on a bond between two like atoms of a non-metal or metalloid to those atoms.", "The values leave out spin–orbit coupling.", "The remaining notes are on the crystal's structure and ground state.", "The gap in r²SCAN is typically 20 to 30% too narrow, by our tests."], "caution": "The crystal's structure or ground state is in some doubt; see the notes after the results.", "structure": {"cell": {"a": 4.118}, "sites": [["Sr", "1a", 0, 0, 0], ["Hf", "1b", 0.5, 0.5, 0.5], ["O", "3c", 0, 0.5, 0.5]], "relaxed_in": "r²SCAN", "starting_structure": "a calculated one from the Materials Project"}, "values": {"mean_charges_e": {"Sr": 1.65, "Hf": 2.69, "O": -1.44}, "mean_basin_volumes_Å3": {"Sr": 17.3, "Hf": 9.5, "O": 14.3}}, "ground_state": {"method": "r²SCAN", "program": "our DFT code", "energy_above_hull_meV_per_atom": 39, "magnetic_order": "none"}, "notes_on_the_results": {"notes": ["The remaining notes are on the crystal's structure and ground state.", "The crystal lies 39 meV per atom above another structure of this formula, one from the Materials Project in space group Pnma."]}, "run_times": {"this_property": ["Our DFT code, r²SCAN single point with Bader charges (5 atoms, 9×9×9 k-mesh): 5 s on 4 vCPUs (Intel Xeon)."]}}